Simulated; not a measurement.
{"material": "amorphous SiO₂/largely crystalline HfO₂ with an oxide layer of 75% La and 25% Ga", "family": "dipole layers between amorphous silica and largely crystalline hafnia", "design": {"dopant": "La", "codopant": "Ga", "share": 25}, "added_cations_1e14_per_cm2": {"Ga": 1.81, "La": 5.44}, "method": "Learned potentials made this structure. NEP89 quenched the two films, and PET-MAD relaxed them, and then, with every mass set to 25 u, melted the middle of the stack at 5000 K, held it at 3200 K for 4.5 ps, cooled it to 1400 K in 9 ps and then to 100 K, and relaxed it. r²SCAN at 500 eV (PAW, Γ point, dipole correction) then relaxed it for up to 12 steps, towards 0.12 eV/Å. Atoms tagged 0 stayed where the potentials put them, and those tagged 2 moved as one body. The undoped stacks' and crystalline oxides' values were calculated beforehand in the DFT code, with the same PAW files. A threshold shift is the vacuum step of a blank, which is the same stack with a layer of HfO₂, less this stack's.", "check_against_measurements": "This method missed its check: for six elements, differences between mean shifts were 0.32 V off, where 0.25 was allowed and predicting no change gives 0.44. That supports a large change's direction, and not its size. The other quantities are unchecked. No measured shift was compared for Ga.", "limits": "There is no silicon channel, gate metal or fixed charge, and the layer was put at the interface by hand. The potentials have no explicit long-range electrostatics. PET-MAD's energies favour large dipoles more than r²SCAN's do, so it probably exaggerates differences between layers. The slab's free faces can set its gap. The melt's height is fixed by an assumed volume for each oxide, which the added thickness mostly repeats.", "note": "This is one small glass. Its step scatters from glass to glass by 0.6 to 1.2 V, depending on the layer, so only the mean of many is a prediction. A state's shares are as the DFT code divides it among the atoms, and another division would give other shares.", "zero_of_the_shifts": "The blank only adds HfO₂ to HfO₂, which should shift nothing, yet its vacuum step lies 0.26 ± 0.05 V from that of the stack with no layer, for an unknown cause. So the zero of these shifts is unsure by about that much, and those from the blank were mostly more negative than the measured ones.", "threshold_shift_of_all_cells_V": {"mean": -0.557, "standard_error": 0.062, "cells": 128, "mean_from_the_stack_with_no_layer": -0.292}, "r2SCAN": {"vacuum_step_hafnia_less_silica_eV": -1.556, "slab_gap_eV": 3.269, "highest_filled_state_shares": {"O": 0.94, "Si": 0.0, "Hf": 0.02, "Ga": 0.01, "La": 0.03}, "lowest_empty_state_shares": {"O": 0.43, "Si": 0.0, "Hf": 0.57, "Ga": 0.0, "La": 0.0}, "threshold_shift_V": 0.549, "largest_force_left_eV_per_angstrom": 0.101, "dopants": {"Ga": {"effective_coordination_number": 4.35, "oxygen_bond_angstrom": 1.901, "share_of_its_oxygens_on_Si": 0.56, "share_of_its_oxygens_on_Hf": 0.56}, "La": {"effective_coordination_number": 5.51, "oxygen_bond_angstrom": 2.446, "share_of_its_oxygens_on_Si": 0.34, "share_of_its_oxygens_on_Hf": 0.72}}, "Si_O_Si_bridges": 44, "oxygens_on_one_Si": 9, "O_O_bonds": 0}, "structure_from_the_learned_potentials": {"cell_angstrom": [10.5, 10.5, 29.0], "elements": "O Si O Si O O O O O O Si O Si O O O O Si O Si O O O Si O O Si O O O O Si Si Si O O Si O Si O O O O O O O Si Si Si O Si O Si Si O Si O O O O Si O Si Si O O O O O O Si O O Hf O O Hf Hf Hf Hf O Hf O O Hf O Hf Hf Hf Hf O Hf O O O Hf O O Hf Hf O O O O O O O O O O O Hf Hf O O O O O Hf O Hf Hf O Hf Hf O O O Hf O O O O O O O Hf O O O O O O O O O Ga Ga O O O La O O O O La O La La O La La O", "tags": "01110011101001001010010001100110000011100011000111010000011110111111101121121222211212222111122112211222212212121121222121121112222112111112121111111111111111111111", "positions_angstrom": [[3.092, 1.121, 7.579], [0.113, 8.195, 11.732], [5.206, 6.184, 9.837], [4.408, 0.072, 12.454], [2.183, 6.984, 5.788], [3.866, 6.94, 7.828], [1.818, 2.514, 9.422], [10.442, 7.27, 10.433], [3.842, 9.438, 13.464], [9.058, 6.115, 8.497], [1.753, 10.477, 11.293], [5.565, 9.463, 7.42], [1.804, 0.98, 8.544], [0.346, 4.713, 9.737], [3.583, 2.873, 5.765], [0.832, 9.074, 6.426], [9.192, 1.317, 10.174], [8.568, 6.41, 6.986], [1.912, 10.367, 9.678], [7.041, 9.083, 7.982], [3.903, 4.361, 8.062], [1.563, 8.93, 11.766], [1.005, 6.893, 8.099], [4.42, 4.039, 6.548], [9.868, 6.897, 6.097], [4.683, 4.83, 11.964], [6.567, 10.485, 10.462], [9.535, 0.22, 5.418], [8.294, 2.97, 8.047], [9.056, 1.516, 13.067], [2.977, 0.788, 12.007], [8.001, 0.454, 5.951], [0.483, 0.132, 6.153], [3.167, 1.306, 5.974], [6.786, 10.088, 5.213], [8.024, 4.979, 6.364], [1.756, 3.991, 10.147], [5.335, 7.406, 12.34], [7.825, 4.363, 12.033], [7.524, 7.674, 7.228], [7.779, 2.079, 5.772], [0.487, 0.898, 7.6], [7.016, 9.159, 9.587], [0.282, 0.826, 15.594], [7.997, 10.326, 7.48], [5.934, 3.531, 6.754], [3.774, 6.914, 6.184], [8.039, 2.298, 9.559], [3.201, 4.831, 12.672], [0.506, 0.863, 11.79], [7.532, 3.424, 6.696], [2.774, 1.201, 15.382], [3.947, 5.738, 8.935], [5.308, 9.598, 5.823], [4.627, 8.132, 5.472], [0.841, 7.464, 6.575], [4.285, 0.281, 5.406], [6.679, 1.359, 9.567], [7.136, 5.745, 11.557], [7.532, 0.138, 11.748], [9.263, 0.595, 11.7], [4.343, 5.45, 5.72], [0.002, 6.225, 9.212], [5.561, 6.117, 11.429], [7.88, 3.451, 10.703], [9.314, 4.707, 12.645], [2.058, 3.918, 11.807], [2.727, 5.319, 9.908], [9.513, 9.39, 11.814], [1.712, 0.873, 5.341], [9.561, 5.959, 13.707], [2.83, 6.33, 13.069], [3.72, 2.936, 21.78], [9.058, 0.211, 16.387], [3.326, 7.39, 15.646], [8.921, 8.182, 23.735], [3.396, 9.733, 19.59], [10.217, 2.931, 23.363], [2.306, 8.183, 22.262], [4.969, 2.931, 23.365], [6.441, 9.931, 21.973], [7.334, 1.784, 14.241], [2.545, 1.136, 20.182], [8.97, 6.43, 21.777], [9.617, 9.866, 19.57], [8.92, 1.184, 23.735], [10.217, 6.43, 23.363], [10.219, 9.93, 23.364], [7.554, 1.181, 22.259], [5.169, 7.157, 16.565], [1.917, 4.491, 20.196], [4.13, 2.391, 19.615], [5.685, 8.132, 14.86], [8.969, 9.93, 21.778], [3.672, 8.184, 23.738], [8.512, 6.517, 19.204], [3.503, 3.888, 13.995], [3.671, 4.688, 23.739], [2.305, 4.684, 22.263], [5.341, 6.127, 19.738], [4.117, 6.289, 18.147], [0.862, 4.681, 23.785], [3.671, 1.184, 23.738], [8.921, 4.683, 23.736], [1.192, 6.433, 21.974], [5.419, 0.957, 13.322], [8.971, 2.932, 21.777], [6.114, 8.18, 23.783], [7.854, 8.387, 20.124], [6.443, 2.931, 21.974], [1.378, 5.948, 17.66], [4.969, 9.93, 23.364], [1.64, 1.241, 17.092], [10.242, 7.771, 19.398], [6.113, 1.181, 23.786], [4.928, 8.327, 19.967], [1.192, 2.932, 21.976], [1.192, 9.933, 21.975], [7.556, 4.681, 22.26], [5.163, 0.565, 19.441], [2.304, 1.183, 22.264], [1.22, 6.343, 19.55], [0.426, 2.621, 18.182], [7.554, 8.182, 22.26], [6.366, 9.312, 18.972], [1.279, 3.349, 15.882], [4.848, 4.198, 19.635], [3.72, 9.932, 21.78], [4.968, 6.43, 23.363], [6.441, 6.431, 21.973], [3.721, 6.434, 21.779], [9.963, 4.957, 19.553], [5.764, 2.478, 15.393], [0.863, 8.182, 23.787], [3.256, 2.53, 17.88], [6.608, 7.046, 18.329], [0.18, 3.1, 20.033], [7.283, 0.021, 15.176], [7.259, 5.173, 20.084], [0.863, 1.181, 23.787], [0.111, 10.202, 17.849], [6.113, 4.68, 23.785], [2.836, 10.196, 17.762], [2.248, 8.114, 20.121], [8.13, 6.438, 14.216], [5.429, 9.124, 17.296], [5.383, 3.98, 14.448], [4.035, 7.616, 13.81], [10.301, 7.272, 13.017], [6.922, 3.686, 13.252], [5.075, 10.184, 11.016], [9.757, 4.162, 16.701], [5.294, 5.334, 15.658], [9.274, 8.929, 15.529], [8.535, 2.227, 15.809], [9.113, 6.331, 17.333], [0.455, 7.637, 16.274], [0.042, 5.602, 14.93], [7.576, 8.553, 13.71], [4.712, 0.141, 15.629], [10.014, 1.19, 20.2], [3.085, 4.571, 16.646], [1.285, 2.161, 13.904], [8.077, 10.349, 18.323]]}, "structure_after_r2SCAN": {"cell_angstrom": [10.5, 10.5, 29.0], "elements": "O Si O Si O O O O O O Si O Si O O O O Si O Si O O O Si O O Si O O O O Si Si Si O O Si O Si O O O O O O O Si Si Si O Si O Si Si O Si O O O O Si O Si Si O O O O O O Si O O Hf O O Hf Hf Hf Hf O Hf O O Hf O Hf Hf Hf Hf O Hf O O O Hf O O Hf Hf O O O O O O O O O O O Hf Hf O O O O O Hf O Hf Hf O Hf Hf O O O Hf O O O O O O O Hf O O O O O O O O O Ga Ga O O O La O O O O La O La La O La La O", "tags": "01110011101001001010010001100110000011100011000111010000011110111111101121121222211212222111122112211222212212121121222121121112222112111112121111111111111111111111", "positions_angstrom": [[3.092, 1.121, 7.579], [0.038, 8.089, 11.714], [5.238, 6.122, 9.798], [4.348, -0.043, 12.371], [2.183, 6.984, 5.788], [3.866, 6.94, 7.828], [1.82, 2.467, 9.402], [10.396, 7.169, 10.426], [3.875, 9.283, 13.369], [9.058, 6.115, 8.497], [1.716, 10.317, 11.18], [5.565, 9.463, 7.42], [1.804, 0.98, 8.544], [0.364, 4.655, 9.64], [3.583, 2.873, 5.765], [0.832, 9.074, 6.426], [9.119, 1.17, 10.064], [8.568, 6.41, 6.986], [1.933, 10.266, 9.579], [7.041, 9.083, 7.982], [3.903, 4.361, 8.062], [1.501, 8.801, 11.724], [1.005, 6.893, 8.099], [4.42, 4.039, 6.548], [9.868, 6.897, 6.097], [4.687, 4.662, 11.878], [6.518, 10.449, 10.43], [9.535, 0.22, 5.418], [8.294, 2.97, 8.047], [9.109, 1.436, 12.946], [2.903, 0.633, 11.934], [8.001, 0.454, 5.951], [0.483, 0.132, 6.153], [3.167, 1.306, 5.974], [6.786, 10.088, 5.213], [8.024, 4.979, 6.364], [1.762, 3.956, 10.096], [5.315, 7.245, 12.288], [7.826, 4.221, 11.977], [7.524, 7.674, 7.228], [7.779, 2.079, 5.772], [0.487, 0.898, 7.6], [7.035, 9.134, 9.585], [0.215, 0.394, 15.321], [7.997, 10.326, 7.48], [5.934, 3.531, 6.754], [3.774, 6.914, 6.184], [7.994, 2.205, 9.494], [3.208, 4.653, 12.604], [0.453, 0.705, 11.597], [7.532, 3.424, 6.696], [2.701, 0.874, 15.137], [3.947, 5.738, 8.935], [5.308, 9.598, 5.823], [4.627, 8.132, 5.472], [0.841, 7.464, 6.575], [4.285, 0.281, 5.406], [6.607, 1.302, 9.505], [7.138, 5.615, 11.52], [7.47, 0.139, 11.739], [9.225, 0.482, 11.599], [4.343, 5.45, 5.72], [0.008, 6.178, 9.18], [5.562, 5.963, 11.381], [7.834, 3.325, 10.646], [9.364, 4.535, 12.461], [2.052, 3.793, 11.731], [2.725, 5.304, 9.902], [9.42, 9.272, 11.767], [1.712, 0.873, 5.341], [9.588, 5.722, 13.589], [2.813, 6.152, 12.963], [3.564, 2.496, 21.483], [8.964, -0.141, 16.155], [3.133, 7.23, 15.484], [8.764, 7.742, 23.437], [3.304, 9.29, 19.279], [10.061, 2.491, 23.065], [2.15, 7.744, 21.964], [4.813, 2.492, 23.067], [6.285, 9.492, 21.675], [7.289, 1.51, 14.014], [2.439, 0.694, 19.892], [8.814, 5.991, 21.479], [9.509, 9.427, 19.299], [8.764, 0.744, 23.437], [10.061, 5.991, 23.065], [10.062, 9.491, 23.066], [7.398, 0.742, 21.962], [4.939, 6.889, 16.448], [1.76, 4.048, 19.893], [4.026, 1.962, 19.373], [5.592, 7.852, 14.808], [8.813, 9.49, 21.48], [3.515, 7.745, 23.44], [8.367, 6.091, 18.933], [3.499, 3.67, 13.889], [3.515, 4.248, 23.441], [2.149, 4.245, 21.966], [5.182, 5.733, 19.521], [3.856, 6.006, 18.012], [0.706, 4.242, 23.487], [3.515, 0.745, 23.44], [8.765, 4.243, 23.438], [1.036, 5.994, 21.676], [5.314, 0.911, 13.201], [8.815, 2.492, 21.479], [5.958, 7.741, 23.485], [7.749, 7.95, 19.864], [6.286, 2.491, 21.676], [1.223, 5.564, 17.377], [4.812, 9.491, 23.066], [1.516, 0.848, 16.816], [10.12, 7.332, 19.154], [5.957, 0.741, 23.488], [4.847, 7.924, 19.824], [1.036, 2.492, 21.678], [1.036, 9.494, 21.677], [7.399, 4.242, 21.962], [5.103, 0.195, 19.246], [2.148, 0.743, 21.966], [1.098, 5.932, 19.264], [0.273, 2.174, 17.916], [7.398, 7.742, 21.962], [6.263, 8.932, 18.806], [1.221, 2.97, 15.725], [4.644, 3.812, 19.315], [3.564, 9.493, 21.482], [4.812, 5.991, 23.065], [6.285, 5.991, 21.675], [3.565, 5.995, 21.481], [9.801, 4.513, 19.237], [5.793, 2.23, 15.306], [0.707, 7.742, 23.489], [3.207, 2.038, 17.61], [6.415, 6.679, 18.106], [0.025, 2.664, 19.746], [7.225, -0.28, 14.906], [7.09, 4.737, 19.805], [0.707, 0.741, 23.489], [0.0, 9.766, 17.588], [5.957, 4.241, 23.487], [2.661, 9.785, 17.49], [2.118, 7.715, 19.824], [8.131, 6.065, 14.126], [5.126, 8.824, 17.243], [5.377, 3.724, 14.362], [3.966, 7.453, 13.704], [10.226, 7.138, 12.982], [6.935, 3.505, 13.178], [5.03, 10.087, 10.939], [9.678, 3.872, 16.48], [5.157, 5.064, 15.576], [9.185, 8.568, 15.344], [8.504, 1.876, 15.614], [8.934, 5.963, 17.09], [0.54, 7.425, 16.031], [0.121, 5.322, 14.741], [7.501, 8.166, 13.602], [4.668, -0.037, 15.541], [9.922, 0.736, 19.955], [3.027, 4.146, 16.554], [1.21, 1.941, 13.708], [7.955, 9.941, 18.082]]}, "run_times": ["melt and quench of 2 cells with the learned potential PET-MAD, 64 runs (164 atoms): 2,234 to 7,259 s each on 4 vCPUs (AMD EPYC, Intel Xeon).", "r²SCAN relaxation, 128 runs (164 atoms): 120 to 1,363 s each on 16 vCPUs (AMD EPYC, Intel Xeon).", "HSE06 single point, 4 runs (164 atoms): 431 to 812 s each on 16 vCPUs (AMD EPYC, Intel Xeon)."]}